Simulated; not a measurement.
{"material": "amorphous Y₀.₈Hf₀.₂O₀.₉₇N₀.₄₂ on GaN", "family": "amorphous insulators on GaN and silicon carbide", "design": {"channel": "GaN", "host": "Y", "guest": "Hf", "share": 0.2, "nitrogen": 0.3}, "what": "one periodic stack of partly crystallised Y₀.₈Hf₀.₂O₀.₉₇N₀.₄₂ and GaN(0001), with two interfaces", "formula": "Ga120Hf9Y36H18N142O48", "method": "Quenched from the melt with the learned potential PET-MAD, and partly relaxed in r²SCAN with the channel's inner planes held. The barriers use this stack's line-up, HSE06 edges for the channel, and dielectric-dependent PBE0 edges for the vibrating glass. The channel is two mirrored halves, whose backs are capped with hydrogen and face each other across a gap.", "check_against_measurements": {"summary": "Barriers for holes were compared with 18 photoemission values from three groups, mostly of simple oxides on GaN. A change of insulator within one group's values was 0.63 eV off, against 1.03 eV for predicting no change, but among the metal oxides alone it was hardly better than predicting no change. Barriers for electrons failed the same check (1.6 eV off, no better than no change), and oxynitrides, the interface's own dipole and the other properties are unchecked.", "properties": {"barrier for holes": {"bar": "missed, with an error in a change of 0.63 eV, where 0.5 was allowed and predicting no change gives 1.03", "least_change_taken_as_resolved": "0.65 eV"}}, "failed": {"barrier for electrons": "an error in a change of 1.63 eV, against a bar of 0.50 and 1.60 for predicting no change"}}, "known_limit": "Against 12 measured cases on GaN and SiC, ten of this method's conduction edges were within about 0.8 eV, as often high as low. MgO's was about 3 eV too low, and that of an oxide of Al and Ti 1.5 eV too high. So a change in the barrier for electrons between insulators was no better than predicting none.", "caveats": ["By our own rule, a cell is partly crystallised if its cations' strongest Bragg peak is over half a perfect crystal's. Glassy ones have 0.15 to 0.4 of it, and some lie between.", "The hybrid's gaps of these glasses can miss those of real films by about 2 eV either way. Silica's is 9.9 eV against a measured 8.9 (Afanas'ev and Stesmans, 2000), and MgO's barriers on GaN are 2.3 eV for holes and 0.1 for electrons, against a measured 1.2 and 2.8 (Supardan and colleagues, 2019)."], "quench_ps": 13.8, "partly_crystallised": true, "strongest_bragg_peak_of_the_cations": 0.551, "barriers_ev": {"electrons": 1.342, "holes": -0.547}, "r2scan_gap_at_one_k_point_ev": 1.217, "largest_force_left_ev_angstrom": 0.146, "structure_from_learned_potential": {"lattice_angstrom": [[9.567, 5.524, 0.0], [-9.567, 5.524, 0.0], [0.0, 0.0, 47.286]], "sites_fractional": [["Ga", 0.0048, 0.5096, 0.5961], ["Ga", 0.1628, 0.8412, 0.5977], ["Ga", 0.0014, 0.007, 0.5891], ["Ga", 0.1663, 0.3293, 0.5933], ["Ga", 0.3295, 0.6671, 0.5943], ["Ga", 0.3434, 0.1688, 0.5932], ["Ga", 0.4921, 0.5057, 0.5948], ["Ga", 0.6703, 0.8337, 0.5953], ["Ga", 0.5016, 0.9929, 0.5941], ["Ga", 0.6664, 0.3286, 0.5957], ["Ga", 0.8297, 0.6621, 0.5844], ["Ga", 0.8332, 0.1673, 0.586], ["N", 0.1658, 0.6742, 0.5808], ["N", 0.3363, 0.9982, 0.5808], ["N", 0.1755, 0.1688, 0.5785], ["N", 0.3268, 0.5002, 0.5795], ["N", 0.5017, 0.8277, 0.5802], ["N", 0.5069, 0.3418, 0.5812], ["N", 0.6632, 0.6652, 0.5796], ["N", 0.8285, 0.9994, 0.5779], ["N", 0.6645, 0.1657, 0.5796], ["N", 0.832, 0.4946, 0.5806], ["N", 0.9956, 0.8332, 0.5787], ["N", 0.0003, 0.3378, 0.581], ["Ga", 0.1673, 0.6686, 0.5395], ["Ga", 0.3331, 0.999, 0.5392], ["Ga", 0.1694, 0.1682, 0.5378], ["Ga", 0.3328, 0.5007, 0.5386], ["Ga", 0.4998, 0.8322, 0.539], ["Ga", 0.501, 0.335, 0.5392], ["Ga", 0.6635, 0.6664, 0.5377], ["Ga", 0.8316, 0.998, 0.5368], ["Ga", 0.664, 0.1661, 0.5378], ["Ga", 0.8333, 0.4965, 0.5379], ["Ga", 0.0025, 0.8347, 0.5373], ["Ga", 0.0024, 0.3361, 0.5382], ["N", 0.0, 0.5, 0.5249], ["N", 0.1667, 0.8333, 0.5249], ["N", 0.0, 0.0, 0.5249], ["N", 0.1667, 0.3333, 0.5249], ["N", 0.3333, 0.6667, 0.5249], ["N", 0.3333, 0.1667, 0.5249], ["N", 0.5, 0.5, 0.5249], ["N", 0.6667, 0.8333, 0.5249], ["N", 0.5, 0.0, 0.5249], ["N", 0.6667, 0.3333, 0.5249], ["N", 0.8333, 0.6667, 0.5249], ["N", 0.8333, 0.1667, 0.5249], ["Ga", 0.0, 0.5, 0.4835], ["Ga", 0.1667, 0.8333, 0.4835], ["Ga", 0.0, 0.0, 0.4835], ["Ga", 0.1667, 0.3333, 0.4835], ["Ga", 0.3333, 0.6667, 0.4835], ["Ga", 0.3333, 0.1667, 0.4835], ["Ga", 0.5, 0.5, 0.4835], ["Ga", 0.6667, 0.8333, 0.4835], ["Ga", 0.5, 0.0, 0.4835], ["Ga", 0.6667, 0.3333, 0.4835], ["Ga", 0.8333, 0.6667, 0.4835], ["Ga", 0.8333, 0.1667, 0.4835], ["N", 0.1667, 0.6667, 0.47], ["N", 0.3333, 1.0, 0.47], ["N", 0.1667, 0.1667, 0.47], ["N", 0.3333, 0.5, 0.47], ["N", 0.5, 0.8333, 0.47], ["N", 0.5, 0.3333, 0.47], ["N", 0.6667, 0.6667, 0.47], ["N", 0.8333, 1.0, 0.47], ["N", 0.6667, 0.1667, 0.47], ["N", 0.8333, 0.5, 0.47], ["N", 0.0, 0.8333, 0.47], ["N", 1.0, 0.3333, 0.47], ["Ga", 0.1667, 0.6667, 0.4286], ["Ga", 0.3333, 1.0, 0.4286], ["Ga", 0.1667, 0.1667, 0.4286], ["Ga", 0.3333, 0.5, 0.4286], ["Ga", 0.5, 0.8333, 0.4286], ["Ga", 0.5, 0.3333, 0.4286], ["Ga", 0.6667, 0.6667, 0.4286], ["Ga", 0.8333, 1.0, 0.4286], ["Ga", 0.6667, 0.1667, 0.4286], ["Ga", 0.8333, 0.5, 0.4286], ["Ga", 0.0, 0.8333, 0.4286], ["Ga", 1.0, 0.3333, 0.4286], ["N", 0.0, 0.5, 0.415], ["N", 0.1667, 0.8333, 0.415], ["N", 0.0, 0.0, 0.415], ["N", 0.1667, 0.3333, 0.415], ["N", 0.3333, 0.6667, 0.415], ["N", 0.3333, 0.1667, 0.415], ["N", 0.5, 0.5, 0.415], ["N", 0.6667, 0.8333, 0.415], ["N", 0.5, 0.0, 0.415], ["N", 0.6667, 0.3333, 0.415], ["N", 0.8333, 0.6667, 0.415], ["N", 0.8333, 0.1667, 0.415], ["Ga", 0.0, 0.5, 0.3737], ["Ga", 0.1667, 0.8333, 0.3737], ["Ga", 0.0, 0.0, 0.3737], ["Ga", 0.1667, 0.3333, 0.3737], ["Ga", 0.3333, 0.6667, 0.3737], ["Ga", 0.3333, 0.1667, 0.3737], ["Ga", 0.5, 0.5, 0.3737], ["Ga", 0.6667, 0.8333, 0.3737], ["Ga", 0.5, 0.0, 0.3737], ["Ga", 0.6667, 0.3333, 0.3737], ["Ga", 0.8333, 0.6667, 0.3737], ["Ga", 0.8333, 0.1667, 0.3737], ["N", 0.1667, 0.6667, 0.3601], ["N", 0.3333, 1.0, 0.3601], ["N", 0.1667, 0.1667, 0.3601], ["N", 0.3333, 0.5, 0.3601], ["N", 0.5, 0.8333, 0.3601], ["N", 0.5, 0.3333, 0.3601], ["N", 0.6667, 0.6667, 0.3601], ["N", 0.8333, 1.0, 0.3601], ["N", 0.6667, 0.1667, 0.3601], ["N", 0.8333, 0.5, 0.3601], ["N", 0.0, 0.8333, 0.3601], ["N", 1.0, 0.3333, 0.3601], ["H", 0.3333, 1.0, 0.3386], ["H", 0.1667, 0.1667, 0.3386], ["H", 0.3333, 0.5, 0.3386], ["H", 0.5, 0.8333, 0.3386], ["H", 0.6667, 0.6667, 0.3386], ["H", 0.6667, 0.1667, 0.3386], ["H", 0.8333, 0.5, 0.3386], ["H", 0.0, 0.8333, 0.3386], ["H", 1.0, 0.3333, 0.3386], ["Ga", 0.0053, 0.5025, 0.0], ["Ga", 0.1694, 0.8428, 0.9972], ["Ga", 0.0036, 0.0047, 0.0059], ["Ga", 0.1614, 0.3247, 0.9991], ["Ga", 0.3335, 0.6668, 0.0077], ["Ga", 0.353, 0.177, 0.9961], ["Ga", 0.4991, 0.5113, 0.9992], ["Ga", 0.6763, 0.843, 0.0001], ["Ga", 0.498, 0.9962, 0.9979], ["Ga", 0.6658, 0.3354, 0.0065], ["Ga", 0.824, 0.6532, 0.9966], ["Ga", 0.8314, 0.1795, 0.9973], ["N", 0.1688, 0.6751, 0.0131], ["N", 0.3365, 0.0036, 0.0122], ["N", 0.1782, 0.1658, 0.0134], ["N", 0.3267, 0.4959, 0.0143], ["N", 0.5038, 0.8342, 0.0136], ["N", 0.5036, 0.3467, 0.0143], ["N", 0.6696, 0.6724, 0.0131], ["N", 0.8394, 0.0141, 0.0134], ["N", 0.6593, 0.1628, 0.0141], ["N", 0.8384, 0.4996, 0.0146], ["N", 0.9946, 0.8292, 0.0114], ["N", 0.0008, 0.3355, 0.0139], ["Ga", 0.1651, 0.6679, 0.0554], ["Ga", 0.3339, 0.001, 0.0538], ["Ga", 0.17, 0.1679, 0.055], ["Ga", 0.3325, 0.4975, 0.0558], ["Ga", 0.5023, 0.8356, 0.0556], ["Ga", 0.4986, 0.3344, 0.0556], ["Ga", 0.6674, 0.667, 0.0544], ["Ga", 0.8334, 0.0024, 0.0553], ["Ga", 0.666, 0.1647, 0.0555], ["Ga", 0.8351, 0.5013, 0.0557], ["Ga", 0.9991, 0.831, 0.0544], ["Ga", 0.9998, 0.3331, 0.0546], ["N", 0.0, 0.5, 0.0685], ["N", 0.1667, 0.8333, 0.0685], ["N", 0.0, 0.0, 0.0685], ["N", 0.1667, 0.3333, 0.0685], ["N", 0.3333, 0.6667, 0.0685], ["N", 0.3333, 0.1667, 0.0685], ["N", 0.5, 0.5, 0.0685], ["N", 0.6667, 0.8333, 0.0685], ["N", 0.5, 0.0, 0.0685], ["N", 0.6667, 0.3333, 0.0685], ["N", 0.8333, 0.6667, 0.0685], ["N", 0.8333, 0.1667, 0.0685], ["Ga", 0.0, 0.5, 0.1098], ["Ga", 0.1667, 0.8333, 0.1098], ["Ga", 0.0, 0.0, 0.1098], ["Ga", 0.1667, 0.3333, 0.1098], ["Ga", 0.3333, 0.6667, 0.1098], ["Ga", 0.3333, 0.1667, 0.1098], ["Ga", 0.5, 0.5, 0.1098], ["Ga", 0.6667, 0.8333, 0.1098], ["Ga", 0.5, 0.0, 0.1098], ["Ga", 0.6667, 0.3333, 0.1098], ["Ga", 0.8333, 0.6667, 0.1098], ["Ga", 0.8333, 0.1667, 0.1098], ["N", 0.1667, 0.6667, 0.1234], ["N", 0.3333, 1.0, 0.1234], ["N", 0.1667, 0.1667, 0.1234], ["N", 0.3333, 0.5, 0.1234], ["N", 0.5, 0.8333, 0.1234], ["N", 0.5, 0.3333, 0.1234], ["N", 0.6667, 0.6667, 0.1234], ["N", 0.8333, 1.0, 0.1234], ["N", 0.6667, 0.1667, 0.1234], ["N", 0.8333, 0.5, 0.1234], ["N", 0.0, 0.8333, 0.1234], ["N", 1.0, 0.3333, 0.1234], ["Ga", 0.1667, 0.6667, 0.1648], ["Ga", 0.3333, 1.0, 0.1648], ["Ga", 0.1667, 0.1667, 0.1648], ["Ga", 0.3333, 0.5, 0.1648], ["Ga", 0.5, 0.8333, 0.1648], ["Ga", 0.5, 0.3333, 0.1648], ["Ga", 0.6667, 0.6667, 0.1648], ["Ga", 0.8333, 1.0, 0.1648], ["Ga", 0.6667, 0.1667, 0.1648], ["Ga", 0.8333, 0.5, 0.1648], ["Ga", 0.0, 0.8333, 0.1648], ["Ga", 1.0, 0.3333, 0.1648], ["N", 0.0, 0.5, 0.1783], ["N", 0.1667, 0.8333, 0.1783], ["N", 0.0, 0.0, 0.1783], ["N", 0.1667, 0.3333, 0.1783], ["N", 0.3333, 0.6667, 0.1783], ["N", 0.3333, 0.1667, 0.1783], ["N", 0.5, 0.5, 0.1783], ["N", 0.6667, 0.8333, 0.1783], ["N", 0.5, 0.0, 0.1783], ["N", 0.6667, 0.3333, 0.1783], ["N", 0.8333, 0.6667, 0.1783], ["N", 0.8333, 0.1667, 0.1783], ["Ga", 0.0, 0.5, 0.2197], ["Ga", 0.1667, 0.8333, 0.2197], ["Ga", 0.0, 0.0, 0.2197], ["Ga", 0.1667, 0.3333, 0.2197], ["Ga", 0.3333, 0.6667, 0.2197], ["Ga", 0.3333, 0.1667, 0.2197], ["Ga", 0.5, 0.5, 0.2197], ["Ga", 0.6667, 0.8333, 0.2197], ["Ga", 0.5, 0.0, 0.2197], ["Ga", 0.6667, 0.3333, 0.2197], ["Ga", 0.8333, 0.6667, 0.2197], ["Ga", 0.8333, 0.1667, 0.2197], ["N", 0.1667, 0.6667, 0.2332], ["N", 0.3333, 1.0, 0.2332], ["N", 0.1667, 0.1667, 0.2332], ["N", 0.3333, 0.5, 0.2332], ["N", 0.5, 0.8333, 0.2332], ["N", 0.5, 0.3333, 0.2332], ["N", 0.6667, 0.6667, 0.2332], ["N", 0.8333, 1.0, 0.2332], ["N", 0.6667, 0.1667, 0.2332], ["N", 0.8333, 0.5, 0.2332], ["N", 0.0, 0.8333, 0.2332], ["N", 1.0, 0.3333, 0.2332], ["H", 0.3333, 1.0, 0.2548], ["H", 0.1667, 0.1667, 0.2548], ["H", 0.3333, 0.5, 0.2548], ["H", 0.5, 0.8333, 0.2548], ["H", 0.6667, 0.6667, 0.2548], ["H", 0.6667, 0.1667, 0.2548], ["H", 0.8333, 0.5, 0.2548], ["H", 0.0, 0.8333, 0.2548], ["H", 1.0, 0.3333, 0.2548], ["N", 0.3944, 0.2326, 0.8102], ["N", 0.5974, 0.1265, 0.9098], ["Hf", 0.6266, 0.7286, 0.8117], ["O", 0.4714, 0.5459, 0.9617], ["O", 0.9362, 0.5492, 0.7706], ["Y", 0.0586, 0.687, 0.8045], ["O", 0.034, 0.5163, 0.961], ["Y", 0.7232, 0.0626, 0.8053], ["O", 0.5407, 0.2454, 0.6891], ["N", 0.9973, 0.1977, 0.8062], ["N", 0.0644, 0.419, 0.6838], ["O", 0.545, 0.9827, 0.6313], ["O", 0.7938, 0.8975, 0.7945], ["O", 0.7634, 0.5745, 0.6603], ["Hf", 0.57, 0.111, 0.6644], ["O", 0.8462, 0.7473, 0.9044], ["O", 0.0049, 0.5346, 0.6344], ["O", 0.3772, 0.1855, 0.6321], ["N", 0.7497, 0.1677, 0.6842], ["O", 0.2277, 0.4379, 0.7869], ["Y", 0.0484, 0.9164, 0.7233], ["O", 0.2646, 0.3374, 0.8547], ["Y", 0.9955, 0.6674, 0.9356], ["N", 0.5704, 0.4116, 0.8594], ["N", 0.6209, 0.849, 0.9072], ["Y", 0.9513, 0.1809, 0.6955], ["Hf", 0.7835, 0.8836, 0.8796], ["N", 0.6095, 0.31, 0.7625], ["Y", 0.0456, 0.528, 0.7267], ["Y", 0.4121, 0.5689, 0.724], ["N", 0.1748, 0.4458, 0.9113], ["Y", 0.7872, 0.5738, 0.8739], ["O", 0.8905, 0.153, 0.9104], ["O", 0.2703, 0.169, 0.903], ["N", 0.3136, 0.3315, 0.6825], ["Hf", 0.246, 0.452, 0.6622], ["O", 0.0095, 0.3337, 0.86], ["Y", 0.9049, 0.8273, 0.6463], ["O", 0.3585, 0.67, 0.8733], ["O", 0.1561, 0.5717, 0.8251], ["Y", 0.3127, 0.0296, 0.7867], ["Y", 0.7842, 0.2279, 0.8757], ["Y", 0.1195, 0.874, 0.8679], ["O", 0.3548, 0.6319, 0.6853], ["O", 0.7061, 0.8744, 0.9621], ["Y", 0.3647, 0.0292, 0.9321], ["Y", 0.8499, 0.4176, 0.6671], ["O", 0.5732, 0.4949, 0.7274], ["Hf", 0.0134, 0.3398, 0.9399], ["Hf", 0.7547, 0.5305, 0.7558], ["O", 0.6704, 0.0378, 0.7583], ["N", 0.7979, 0.2165, 0.9595], ["Y", 0.5257, 0.794, 0.6605], ["Y", 0.3364, 0.3412, 0.9372], ["Y", 0.3788, 0.2031, 0.8587], ["Y", 0.6979, 0.3327, 0.9377], ["O", 0.4909, 0.9589, 0.959], ["Y", 0.3732, 0.6505, 0.9177], ["Y", 0.7119, 0.2253, 0.7326], ["Y", 0.1799, 0.7206, 0.659], ["Y", 0.4076, 0.2548, 0.7224], ["Y", 0.4945, 0.8929, 0.8614], ["O", 0.9827, 0.6619, 0.8497], ["Y", 0.7314, 0.6488, 0.7007], ["N", 0.2807, 0.0292, 0.7397], ["O", 0.741, 0.0143, 0.856], ["Y", 0.6744, 0.6895, 0.938], ["O", 0.9881, 0.0262, 0.6262], ["O", 0.1703, 0.8568, 0.9582], ["O", 0.2955, 0.3403, 0.7454], ["N", 0.5311, 0.8481, 0.8164], ["Y", 0.3271, 0.8579, 0.7262], ["O", 0.158, 0.7543, 0.9009], ["Hf", 0.1429, 0.3754, 0.8259], ["N", 0.0002, 0.9946, 0.866], ["O", 0.8228, 0.4693, 0.7152], ["Y", 0.1023, 0.5548, 0.8755], ["O", 0.6931, 0.2109, 0.8319], ["O", 0.94, 0.2984, 0.7371], ["O", 0.6684, 0.2983, 0.6353], ["O", 0.4646, 0.5177, 0.6332], ["O", 0.2584, 0.8112, 0.7811], ["O", 0.6187, 0.7654, 0.7052], ["O", 0.2728, 0.6412, 0.7422], ["O", 0.9579, 0.0524, 0.7379], ["Y", 0.7344, 0.875, 0.7469], ["O", 0.4843, 0.5361, 0.9069], ["Y", 0.0909, 0.2074, 0.8869], ["Y", 0.9849, 0.0017, 0.8195], ["N", 0.7857, 0.5851, 0.9589], ["O", 0.5267, 0.673, 0.7682], ["O", 0.3451, 0.9831, 0.8596], ["O", 0.4358, 0.9257, 0.6844], ["N", 0.1298, 0.8614, 0.6361], ["Y", 0.0748, 0.2502, 0.7616], ["Hf", 0.6763, 0.0237, 0.9344], ["Hf", 0.4765, 0.5304, 0.8629], ["O", 0.1155, 0.9106, 0.8132], ["O", 0.6967, 0.816, 0.6331], ["O", 0.3205, 0.6684, 0.6335], ["N", 0.8651, 0.451, 0.9022], ["N", 0.6777, 0.7122, 0.8537], ["N", 0.135, 0.2831, 0.9608], ["Y", 0.4267, 0.4209, 0.7838], ["O", 0.158, 0.3055, 0.6315], ["N", 0.8425, 0.7377, 0.7401], ["Y", 0.626, 0.3408, 0.8114], ["O", 0.6751, 0.5574, 0.7946], ["Y", 0.5199, 0.3821, 0.6544], ["Y", 0.342, 0.6752, 0.7901], ["Y", 0.1749, 0.1191, 0.6524], ["N", 0.9924, 0.9704, 0.6825], ["N", 0.432, 0.2177, 0.9584], ["O", 0.127, 0.7457, 0.7053], ["O", 0.4331, 0.5537, 0.8213]]}, "structure_after_r2scan": {"lattice_angstrom": [[9.567, 5.524, 0.0], [-9.567, 5.524, 0.0], [0.0, 0.0, 47.286]], "sites_fractional": [["Ga", 0.0046, 0.5089, 0.5961], ["Ga", 0.1669, 0.8402, 0.5975], ["Ga", 0.0022, 0.0072, 0.5901], ["Ga", 0.1667, 0.3285, 0.5937], ["Ga", 0.3307, 0.6664, 0.5943], ["Ga", 0.343, 0.168, 0.5942], ["Ga", 0.4917, 0.5012, 0.5959], ["Ga", 0.6698, 0.8312, 0.5955], ["Ga", 0.5032, 0.9923, 0.5943], ["Ga", 0.6649, 0.3267, 0.5966], ["Ga", 0.828, 0.6599, 0.5845], ["Ga", 0.8332, 0.1662, 0.5871], ["N", 0.1665, 0.6722, 0.5805], ["N", 0.339, 0.9993, 0.5807], ["N", 0.1753, 0.1678, 0.5787], ["N", 0.3282, 0.4989, 0.5798], ["N", 0.5027, 0.8274, 0.58], ["N", 0.5066, 0.3394, 0.5812], ["N", 0.6612, 0.6621, 0.5794], ["N", 0.8294, 0.9988, 0.5784], ["N", 0.6653, 0.1655, 0.5798], ["N", 0.831, 0.4928, 0.5806], ["N", 0.9956, 0.832, 0.5791], ["N", 0.0004, 0.3368, 0.5809], ["Ga", 0.1673, 0.6684, 0.5396], ["Ga", 0.3337, 0.9995, 0.5395], ["Ga", 0.1695, 0.1681, 0.5382], ["Ga", 0.333, 0.5005, 0.539], ["Ga", 0.4999, 0.8322, 0.5392], ["Ga", 0.501, 0.3348, 0.5397], ["Ga", 0.6629, 0.6659, 0.538], ["Ga", 0.8317, 0.9981, 0.5375], ["Ga", 0.6643, 0.1662, 0.5383], ["Ga", 0.833, 0.4958, 0.5384], ["Ga", 0.0023, 0.8347, 0.5378], ["Ga", 0.0022, 0.3358, 0.5386], ["N", 0.0, 0.5, 0.5249], ["N", 0.1667, 0.8333, 0.5249], ["N", 0.0, 0.0, 0.5249], ["N", 0.1667, 0.3333, 0.5249], ["N", 0.3333, 0.6667, 0.5249], ["N", 0.3333, 0.1667, 0.5249], ["N", 0.5, 0.5, 0.5249], ["N", 0.6667, 0.8333, 0.5249], ["N", 0.5, 0.0, 0.5249], ["N", 0.6667, 0.3333, 0.5249], ["N", 0.8333, 0.6667, 0.5249], ["N", 0.8333, 0.1667, 0.5249], ["Ga", 0.0, 0.5, 0.4835], ["Ga", 0.1667, 0.8333, 0.4835], ["Ga", 0.0, 0.0, 0.4835], ["Ga", 0.1667, 0.3333, 0.4835], ["Ga", 0.3333, 0.6667, 0.4835], ["Ga", 0.3333, 0.1667, 0.4835], ["Ga", 0.5, 0.5, 0.4835], ["Ga", 0.6667, 0.8333, 0.4835], ["Ga", 0.5, 0.0, 0.4835], ["Ga", 0.6667, 0.3333, 0.4835], ["Ga", 0.8333, 0.6667, 0.4835], ["Ga", 0.8333, 0.1667, 0.4835], ["N", 0.1667, 0.6667, 0.47], ["N", 0.3333, 1.0, 0.47], ["N", 0.1667, 0.1667, 0.47], ["N", 0.3333, 0.5, 0.47], ["N", 0.5, 0.8333, 0.47], ["N", 0.5, 0.3333, 0.47], ["N", 0.6667, 0.6667, 0.47], ["N", 0.8333, 1.0, 0.47], ["N", 0.6667, 0.1667, 0.47], ["N", 0.8333, 0.5, 0.47], ["N", 0.0, 0.8333, 0.47], ["N", 1.0, 0.3333, 0.47], ["Ga", 0.1667, 0.6667, 0.4286], ["Ga", 0.3333, 1.0, 0.4286], ["Ga", 0.1667, 0.1667, 0.4286], ["Ga", 0.3333, 0.5, 0.4286], ["Ga", 0.5, 0.8333, 0.4286], ["Ga", 0.5, 0.3333, 0.4286], ["Ga", 0.6667, 0.6667, 0.4286], ["Ga", 0.8333, 1.0, 0.4286], ["Ga", 0.6667, 0.1667, 0.4286], ["Ga", 0.8333, 0.5, 0.4286], ["Ga", 0.0, 0.8333, 0.4286], ["Ga", 1.0, 0.3333, 0.4286], ["N", 0.0, 0.5, 0.415], ["N", 0.1667, 0.8333, 0.415], ["N", 0.0, 0.0, 0.415], ["N", 0.1667, 0.3333, 0.415], ["N", 0.3333, 0.6667, 0.415], ["N", 0.3333, 0.1667, 0.415], ["N", 0.5, 0.5, 0.415], ["N", 0.6667, 0.8333, 0.415], ["N", 0.5, 0.0, 0.415], ["N", 0.6667, 0.3333, 0.415], ["N", 0.8333, 0.6667, 0.415], ["N", 0.8333, 0.1667, 0.415], ["Ga", 0.0, 0.5, 0.3737], ["Ga", 0.1667, 0.8333, 0.3737], ["Ga", 0.0, 0.0, 0.3737], ["Ga", 0.1667, 0.3333, 0.3737], ["Ga", 0.3333, 0.6667, 0.3737], ["Ga", 0.3333, 0.1667, 0.3737], ["Ga", 0.5, 0.5, 0.3737], ["Ga", 0.6667, 0.8333, 0.3737], ["Ga", 0.5, 0.0, 0.3737], ["Ga", 0.6667, 0.3333, 0.3737], ["Ga", 0.8333, 0.6667, 0.3737], ["Ga", 0.8333, 0.1667, 0.3737], ["N", 0.1667, 0.6667, 0.3601], ["N", 0.3333, 1.0, 0.3601], ["N", 0.1667, 0.1667, 0.3601], ["N", 0.3333, 0.5, 0.3601], ["N", 0.5, 0.8333, 0.3601], ["N", 0.5, 0.3333, 0.3601], ["N", 0.6667, 0.6667, 0.3601], ["N", 0.8333, 1.0, 0.3601], ["N", 0.6667, 0.1667, 0.3601], ["N", 0.8333, 0.5, 0.3601], ["N", 0.0, 0.8333, 0.3601], ["N", 1.0, 0.3333, 0.3601], ["H", 0.3333, 1.0, 0.3386], ["H", 0.1667, 0.1667, 0.3386], ["H", 0.3333, 0.5, 0.3386], ["H", 0.5, 0.8333, 0.3386], ["H", 0.6667, 0.6667, 0.3386], ["H", 0.6667, 0.1667, 0.3386], ["H", 0.8333, 0.5, 0.3386], ["H", 0.0, 0.8333, 0.3386], ["H", 1.0, 0.3333, 0.3386], ["Ga", 0.0041, 0.5003, 0.9996], ["Ga", 0.1678, 0.8412, 0.9969], ["Ga", 0.0031, 0.0055, 0.0045], ["Ga", 0.1595, 0.3221, 0.999], ["Ga", 0.3331, 0.6656, 0.0068], ["Ga", 0.3519, 0.1752, 0.9959], ["Ga", 0.4972, 0.5083, 0.9992], ["Ga", 0.6753, 0.8411, 1.0], ["Ga", 0.4973, 0.9951, 0.9977], ["Ga", 0.6658, 0.3349, 0.0041], ["Ga", 0.822, 0.65, 0.9964], ["Ga", 0.8284, 0.1776, 0.9974], ["N", 0.168, 0.6735, 0.0129], ["N", 0.3354, 0.0016, 0.0121], ["N", 0.1775, 0.1646, 0.0137], ["N", 0.3251, 0.4946, 0.0143], ["N", 0.5031, 0.833, 0.0136], ["N", 0.5037, 0.3451, 0.0141], ["N", 0.6679, 0.6703, 0.0131], ["N", 0.8383, 0.0125, 0.0134], ["N", 0.6571, 0.1621, 0.0142], ["N", 0.8381, 0.4977, 0.0145], ["N", 0.9933, 0.8291, 0.0112], ["N", 0.9995, 0.3339, 0.0139], ["Ga", 0.165, 0.6677, 0.055], ["Ga", 0.3338, 0.0009, 0.0535], ["Ga", 0.1698, 0.1674, 0.0548], ["Ga", 0.3321, 0.4974, 0.0555], ["Ga", 0.5021, 0.8354, 0.0553], ["Ga", 0.4992, 0.3344, 0.055], ["Ga", 0.6672, 0.6668, 0.0541], ["Ga", 0.8336, 0.0026, 0.0549], ["Ga", 0.6654, 0.1652, 0.055], ["Ga", 0.8345, 0.5004, 0.0553], ["Ga", 0.9986, 0.8312, 0.0539], ["Ga", 0.9996, 0.333, 0.0544], ["N", 0.0, 0.5, 0.0685], ["N", 0.1667, 0.8333, 0.0685], ["N", 0.0, 0.0, 0.0685], ["N", 0.1667, 0.3333, 0.0685], ["N", 0.3333, 0.6667, 0.0685], ["N", 0.3333, 0.1667, 0.0685], ["N", 0.5, 0.5, 0.0685], ["N", 0.6667, 0.8333, 0.0685], ["N", 0.5, 0.0, 0.0685], ["N", 0.6667, 0.3333, 0.0685], ["N", 0.8333, 0.6667, 0.0685], ["N", 0.8333, 0.1667, 0.0685], ["Ga", 0.0, 0.5, 0.1098], ["Ga", 0.1667, 0.8333, 0.1098], ["Ga", 0.0, 0.0, 0.1098], ["Ga", 0.1667, 0.3333, 0.1098], ["Ga", 0.3333, 0.6667, 0.1098], ["Ga", 0.3333, 0.1667, 0.1098], ["Ga", 0.5, 0.5, 0.1098], ["Ga", 0.6667, 0.8333, 0.1098], ["Ga", 0.5, 0.0, 0.1098], ["Ga", 0.6667, 0.3333, 0.1098], ["Ga", 0.8333, 0.6667, 0.1098], ["Ga", 0.8333, 0.1667, 0.1098], ["N", 0.1667, 0.6667, 0.1234], ["N", 0.3333, 1.0, 0.1234], ["N", 0.1667, 0.1667, 0.1234], ["N", 0.3333, 0.5, 0.1234], ["N", 0.5, 0.8333, 0.1234], ["N", 0.5, 0.3333, 0.1234], ["N", 0.6667, 0.6667, 0.1234], ["N", 0.8333, 1.0, 0.1234], ["N", 0.6667, 0.1667, 0.1234], ["N", 0.8333, 0.5, 0.1234], ["N", 0.0, 0.8333, 0.1234], ["N", 1.0, 0.3333, 0.1234], ["Ga", 0.1667, 0.6667, 0.1648], ["Ga", 0.3333, 1.0, 0.1648], ["Ga", 0.1667, 0.1667, 0.1648], ["Ga", 0.3333, 0.5, 0.1648], ["Ga", 0.5, 0.8333, 0.1648], ["Ga", 0.5, 0.3333, 0.1648], ["Ga", 0.6667, 0.6667, 0.1648], ["Ga", 0.8333, 1.0, 0.1648], ["Ga", 0.6667, 0.1667, 0.1648], ["Ga", 0.8333, 0.5, 0.1648], ["Ga", 0.0, 0.8333, 0.1648], ["Ga", 1.0, 0.3333, 0.1648], ["N", 0.0, 0.5, 0.1783], ["N", 0.1667, 0.8333, 0.1783], ["N", 0.0, 0.0, 0.1783], ["N", 0.1667, 0.3333, 0.1783], ["N", 0.3333, 0.6667, 0.1783], ["N", 0.3333, 0.1667, 0.1783], ["N", 0.5, 0.5, 0.1783], ["N", 0.6667, 0.8333, 0.1783], ["N", 0.5, 0.0, 0.1783], ["N", 0.6667, 0.3333, 0.1783], ["N", 0.8333, 0.6667, 0.1783], ["N", 0.8333, 0.1667, 0.1783], ["Ga", 0.0, 0.5, 0.2197], ["Ga", 0.1667, 0.8333, 0.2197], ["Ga", 0.0, 0.0, 0.2197], ["Ga", 0.1667, 0.3333, 0.2197], ["Ga", 0.3333, 0.6667, 0.2197], ["Ga", 0.3333, 0.1667, 0.2197], ["Ga", 0.5, 0.5, 0.2197], ["Ga", 0.6667, 0.8333, 0.2197], ["Ga", 0.5, 0.0, 0.2197], ["Ga", 0.6667, 0.3333, 0.2197], ["Ga", 0.8333, 0.6667, 0.2197], ["Ga", 0.8333, 0.1667, 0.2197], ["N", 0.1667, 0.6667, 0.2332], ["N", 0.3333, 1.0, 0.2332], ["N", 0.1667, 0.1667, 0.2332], ["N", 0.3333, 0.5, 0.2332], ["N", 0.5, 0.8333, 0.2332], ["N", 0.5, 0.3333, 0.2332], ["N", 0.6667, 0.6667, 0.2332], ["N", 0.8333, 1.0, 0.2332], ["N", 0.6667, 0.1667, 0.2332], ["N", 0.8333, 0.5, 0.2332], ["N", 0.0, 0.8333, 0.2332], ["N", 1.0, 0.3333, 0.2332], ["H", 0.3333, 1.0, 0.2548], ["H", 0.1667, 0.1667, 0.2548], ["H", 0.3333, 0.5, 0.2548], ["H", 0.5, 0.8333, 0.2548], ["H", 0.6667, 0.6667, 0.2548], ["H", 0.6667, 0.1667, 0.2548], ["H", 0.8333, 0.5, 0.2548], ["H", 0.0, 0.8333, 0.2548], ["H", 1.0, 0.3333, 0.2548], ["N", 0.3932, 0.2189, 0.8102], ["N", 0.5942, 0.1228, 0.91], ["Hf", 0.624, 0.7209, 0.8111], ["O", 0.4654, 0.5408, 0.9621], ["O", 0.9248, 0.5379, 0.7697], ["Y", 0.0443, 0.67, 0.8046], ["O", 0.0346, 0.5118, 0.9607], ["Y", 0.7279, 0.0592, 0.8066], ["O", 0.5301, 0.2261, 0.6901], ["N", 0.9936, 0.1873, 0.806], ["N", 0.0628, 0.4151, 0.6838], ["O", 0.5536, 0.9835, 0.6309], ["O", 0.7941, 0.8902, 0.7953], ["O", 0.763, 0.5694, 0.6604], ["Hf", 0.5714, 0.105, 0.6649], ["O", 0.8387, 0.7398, 0.9048], ["O", 0.004, 0.5368, 0.6341], ["O", 0.3743, 0.1849, 0.6326], ["N", 0.7517, 0.1656, 0.6849], ["O", 0.2248, 0.4277, 0.7878], ["Y", 0.0501, 0.9063, 0.7242], ["O", 0.2602, 0.3273, 0.8547], ["Y", 0.9916, 0.661, 0.9351], ["N", 0.5676, 0.405, 0.8588], ["N", 0.6124, 0.8403, 0.9074], ["Y", 0.9546, 0.1824, 0.6961], ["Hf", 0.7779, 0.8741, 0.8798], ["N", 0.6, 0.3086, 0.7595], ["Y", 0.0493, 0.523, 0.727], ["Y", 0.4236, 0.5689, 0.7246], ["N", 0.1694, 0.4333, 0.9117], ["Y", 0.7817, 0.5667, 0.8739], ["O", 0.8855, 0.1459, 0.9115], ["O", 0.2681, 0.1613, 0.9033], ["N", 0.2898, 0.3016, 0.6831], ["Hf", 0.2413, 0.4356, 0.6635], ["O", 0.0036, 0.3219, 0.8607], ["Y", 0.9084, 0.8059, 0.6428], ["O", 0.3514, 0.657, 0.8726], ["O", 0.1432, 0.5567, 0.825], ["Y", 0.3099, 0.0109, 0.7884], ["Y", 0.7797, 0.2211, 0.8754], ["Y", 0.1184, 0.8662, 0.8677], ["O", 0.3661, 0.6166, 0.6842], ["O", 0.7071, 0.8713, 0.9621], ["Y", 0.3613, 0.0261, 0.9314], ["Y", 0.8513, 0.4165, 0.6677], ["O", 0.5823, 0.4964, 0.7188], ["Hf", 0.0093, 0.3305, 0.9402], ["Hf", 0.7506, 0.5277, 0.7522], ["O", 0.6816, 0.0436, 0.7596], ["N", 0.7929, 0.2165, 0.9601], ["Y", 0.5273, 0.7904, 0.6605], ["Y", 0.3312, 0.3353, 0.9369], ["Y", 0.3785, 0.1963, 0.8583], ["Y", 0.6944, 0.3292, 0.9368], ["O", 0.4885, 0.9548, 0.9591], ["Y", 0.3662, 0.6425, 0.9167], ["Y", 0.7162, 0.2252, 0.7327], ["Y", 0.1854, 0.7184, 0.6593], ["Y", 0.4124, 0.2465, 0.7253], ["Y", 0.4902, 0.8816, 0.8611], ["O", 0.9783, 0.652, 0.8506], ["Y", 0.747, 0.682, 0.6975], ["N", 0.282, 0.0188, 0.7414], ["O", 0.7347, 0.0086, 0.8569], ["Y", 0.6671, 0.6832, 0.938], ["O", 0.9892, 0.0182, 0.6274], ["O", 0.1656, 0.8527, 0.9582], ["O", 0.3076, 0.3457, 0.746], ["N", 0.5285, 0.8423, 0.8158], ["Y", 0.3299, 0.852, 0.7262], ["O", 0.1567, 0.7442, 0.9013], ["Hf", 0.135, 0.3638, 0.8263], ["N", 0.9945, 0.9848, 0.8661], ["O", 0.8278, 0.459, 0.7152], ["Y", 0.0945, 0.5446, 0.8754], ["O", 0.7011, 0.2154, 0.8309], ["O", 0.9474, 0.2939, 0.737], ["O", 0.6648, 0.2954, 0.6361], ["O", 0.4632, 0.5055, 0.634], ["O", 0.2416, 0.7901, 0.7819], ["O", 0.6212, 0.7799, 0.7068], ["O", 0.2786, 0.638, 0.7419], ["O", 0.9659, 0.0503, 0.7363], ["Y", 0.7398, 0.8786, 0.7478], ["O", 0.4795, 0.5277, 0.907], ["Y", 0.0868, 0.1984, 0.8871], ["Y", 0.9858, 0.9924, 0.8196], ["N", 0.7789, 0.5746, 0.9592], ["O", 0.5273, 0.6652, 0.7687], ["O", 0.3449, 0.9751, 0.8608], ["O", 0.4314, 0.9137, 0.683], ["N", 0.1409, 0.8615, 0.6356], ["Y", 0.0803, 0.2439, 0.7614], ["Hf", 0.6726, 0.0188, 0.934], ["Hf", 0.4725, 0.5231, 0.8628], ["O", 0.1145, 0.8981, 0.8153], ["O", 0.6965, 0.8067, 0.6328], ["O", 0.3262, 0.674, 0.6331], ["N", 0.8627, 0.4463, 0.9023], ["N", 0.6722, 0.7048, 0.8539], ["N", 0.1276, 0.269, 0.9612], ["Y", 0.4218, 0.4114, 0.7859], ["O", 0.154, 0.2999, 0.6313], ["N", 0.8415, 0.7376, 0.7396], ["Y", 0.6268, 0.3351, 0.8092], ["O", 0.6724, 0.5509, 0.7934], ["Y", 0.5174, 0.3766, 0.6586], ["Y", 0.3362, 0.6649, 0.7905], ["Y", 0.1718, 0.1001, 0.6539], ["N", 0.9716, 0.9173, 0.6821], ["N", 0.429, 0.2142, 0.9584], ["O", 0.1319, 0.7385, 0.7055], ["O", 0.4303, 0.5493, 0.8217]]}, "definitions": "The barrier for holes is the channel's valence edge less the insulator's, and that for electrons is the insulator's conduction edge less the channel's. By our own rule, the glass's valence edge passes over one filled level for every 20 anions, which in oxides usually puts it 0.2 to 0.7 eV under the highest, and with nitrogen can put it further. Its conduction edge passes over up to as many empty levels that are spread over fewer than ten atoms.", "run_times": ["r²SCAN and HSE06 on the channel's crystal (4 atoms): 11 s on 16 vCPUs (Intel Xeon).", "melt, quench and vibrations of the glass with PET-MAD, 6 runs (98 atoms): 739 to 2,068 s each on 4 vCPUs (AMD EPYC, Intel Xeon).", "r²SCAN relaxation of the glass in the DFT code, 6 runs (98 atoms): 296 to 1,064 s each on 16 vCPUs (AMD EPYC, Intel Xeon).", "levels of the glass in the DFT code, once with HSE06 and twice with dielectric-dependent PBE0, 6 runs (98 atoms): 230 to 785 s each on 16 vCPUs (AMD EPYC, Intel Xeon).", "melt and quench of the insulator on the channel with PET-MAD, 10 runs (283 atoms): 484 to 1,239 s each on 16 vCPUs (AMD EPYC, Intel Xeon).", "r²SCAN relaxation of the stack in the DFT code, 10 runs (373 atoms): 462 to 1,413 s each on 16 vCPUs (Intel Xeon)."]}